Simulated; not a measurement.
{"formula": "Mn2FeAl3", "space_group": "P4/mmm", "property": "magnetic moments under pressure", "method": {"name": "r²SCAN, from cells of slightly less and more volume with the shape and atoms relaxed, at 0 K", "program": "dft", "known_error": "In our tests of r²SCAN on three strongly magnetic metals, the net moment's fall with pressure was within 12% of the measured one in two of them, but three times too small in YFe₂, and in 29 crystals whose d ln m/d ln V was 1 or more, another meta-GGA found no magnetic order in half, and typically differed by a factor of two in the rest."}, "notes": ["Those differ slightly, which adds to the error of any difference between the runs, and can by itself fail a check.", "r²SCAN can give V, Cr or Mn moments that are too large, or that the real metal lacks, and may then make it far too soft. In one test, on ten metals in which a third or more of the atoms were of those elements and had at least 1 μB, three bulk moduli were 24 to 43% below the measured ones, and the rest within 18%.", "The remaining notes are on the crystal's structure and ground state.", "r²SCAN puts the magnetic metals Cr, Fe and Co too low in energy beside many of their compounds, so one that has been made can seem unstable, most of all where that element is among its competing phases.", "r²SCAN can give a metal moments that are too large, or that the real one lacks, and can choose the wrong order."], "structure": {"cell": {"a": 2.717, "c": 10.779}, "sites": [["Mn", "2g", 0, 0, 0.3319], ["Fe", "1a", 0, 0, 0], ["Al", "1d", 0.5, 0.5, 0.5], ["Al", "2h", 0.5, 0.5, 0.1657]], "relaxed_in": "r²SCAN", "starting_structure": "a calculated one from the Alexandria database"}, "values": {"log_moment_slope_with_log_volume": 1.1, "hydrostatic_bulk_modulus_GPa": 118}, "ground_state": {"method": "r²SCAN", "program": "dft", "energy_above_hull_meV_per_atom": 17, "magnetic_order": "ferrimagnetic"}, "notes_on_the_results": {"notes": ["With 2% less and more volume (steps of 0.02 in ln V), and the shape and atoms relaxed, in the same magnetic order, the pressure changes by +2.54 and −2.16 GPa, which is a bulk modulus of 118 GPa. Each 1% of volume changes a by 0.27% and c by 0.47%.", "The integral of the spin density's size, which is 1.52 μB per atom, changes by −2.01% when squeezed and by +2.38% when stretched, so d ln m/d ln V is 1.10. The net moment changes by −0.055 and +0.096 μB per formula unit."]}, "run_times": {"this_property": ["r²SCAN relaxation in a fixed cell, 5 runs (6 atoms, 1,176 k-points, spin-polarised): from 7 s (2 steps) to 19 s (4 steps) on 16 vCPUs (AMD EPYC), summing to 58 s.", "r²SCAN relaxation in a fixed cell, 2 runs (6 atoms, 1,176 k-points, spin-polarised, 3 steps): 33 to 47 s each on 16 vCPUs (AMD EPYC).", "Together these used 37 vCPU-minutes."]}}